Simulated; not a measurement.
{"series": "Mg on Si's site in different crystals", "what_changes": "the host, in order of its band gap", "about": "These values are gathered from the members' own records, and the series may have further members that aren't given here. A pair of members is compared in the methods that have both. The methods disagree on it if two put it in opposite orders, each by more than any stated margin, and it's otherwise too close to tell if one is within that margin. Signs are counted likewise. A percentage is null where the mean size is within the margin. Agreement between methods doesn't show that they're right.", "quantities": [{"quantity": "the donor level, at which it stops being positive, in eV below the conduction-band bottom", "methods_and_checks": ["Each member is one guest atom in a supercell at one k-point, corrected for the cell's size, and usually by a larger cell in r²SCAN, which in narrow gaps has four. With VASP its structures were searched for in PBEsol and relaxed in r²SCAN, with rVV10 where that is named. The hybrids HSE06 and DD-RSH-CAM, in our DFT code, start mainly from those and from each other's, and r²SCAN's levels are set against HSE06's band edges, so the three aren't independent. Spin–orbit coupling is left out. Where an element has several sites, members may be on different ones. A value that isn't settled is left out, and the members' own records have further doubts. On 104 measured levels r²SCAN was 14% of the gap off on average, which passed our mark. It missed on 3d metals on a site and in Ge. On 105 measured levels HSE06 was 13% of the gap off on average, which passed our mark. It missed on 3d metals on a site, on interstitials and in Ge. On 98 measured levels DD-RSH-CAM was 16% of the gap off on average, which passed our mark. It missed on 3d metals on a site, on interstitials, in Ge, on single acceptors, on interstitial hydrogen and on 3d metals. The tests of the method as it's run here weren't blind: the calculation, and our rules for which values count, were refined after results on those cases had been seen, though nothing was fitted to them. In earlier blind tests against measurement, all three passed our mark on hydrogen and missed it on single donors, and r²SCAN passed it on 3d metals and missed it on single acceptors. A level in the gap is never negative, so the tally of signs says nothing here."], "members": [{"member": "GeSi3 (P-4m2)", "note": "None was found in DD-RSH-CAM. None is counted, though there may be one, in r²SCAN and HSE06."}, {"member": "GeSi (F-43m)", "note": "None was found in each method."}, {"member": "SiC (F-43m)", "note": "None is counted, though there may be one, in r²SCAN.", "HSE06": 1.82, "DD-RSH-CAM": 1.85}, {"member": "SiC (P6_3mc)", "note": "None is counted, though there may be one, in r²SCAN.", "HSE06": 2.85, "DD-RSH-CAM": 2.88}, {"member": "Si2CN4 (Aea2)", "note": "It isn't settled in r²SCAN and HSE06. In HSE06 and DD-RSH-CAM a state came from a start with a further trapped hole, which r²SCAN wasn't given.", "DD-RSH-CAM": 6.14}, {"member": "Si3N4 (P6_3/m)", "note": "None is counted, though there may be one, in each method. It has no larger supercell."}, {"member": "Si3N4 (P31c)", "note": "None is counted, though there may be one, in each method. In HSE06 a state came from a start with a further trapped hole, which r²SCAN wasn't given."}, {"member": "Si2ON2 (Cmc2_1)", "note": "It is (+2/0) in HSE06. It isn't settled in r²SCAN.", "HSE06": 6.04, "DD-RSH-CAM": 6.75}, {"member": "HfSiO4 (I4_1/amd)", "note": "It is (+1/−2) in HSE06. It is (+1/−1) in DD-RSH-CAM. It isn't settled in r²SCAN.", "HSE06": 5.54, "DD-RSH-CAM": 6.15}], "agreement": {"margin": 0.05, "HSE06 against DD-RSH-CAM": {"on_each_member's_sign": {"agree": 4, "disagree": 0}, "on_each_pair's_order": {"agree": 6, "disagree": 0}, "mean_difference": -0.345, "mean_absolute_difference_as_percent_of_the_mean_size": 7.8, "mean_absolute_difference_in_changes_between_members_as_percent_of_their_mean_size": 14.6}}}, {"quantity": "the acceptor level, at which it turns negative, in eV above the valence-band top", "methods_and_checks": ["Each member is one guest atom in a supercell at one k-point, corrected for the cell's size, and usually by a larger cell in r²SCAN, which in narrow gaps has four. With VASP its structures were searched for in PBEsol and relaxed in r²SCAN, with rVV10 where that is named. The hybrids HSE06 and DD-RSH-CAM, in our DFT code, start mainly from those and from each other's, and r²SCAN's levels are set against HSE06's band edges, so the three aren't independent. Spin–orbit coupling is left out. Where an element has several sites, members may be on different ones. A value that isn't settled is left out, and the members' own records have further doubts. On 104 measured levels r²SCAN was 14% of the gap off on average, which passed our mark. It missed on 3d metals on a site and in Ge. On 105 measured levels HSE06 was 13% of the gap off on average, which passed our mark. It missed on 3d metals on a site, on interstitials and in Ge. On 98 measured levels DD-RSH-CAM was 16% of the gap off on average, which passed our mark. It missed on 3d metals on a site, on interstitials, in Ge, on single acceptors, on interstitial hydrogen and on 3d metals. The tests of the method as it's run here weren't blind: the calculation, and our rules for which values count, were refined after results on those cases had been seen, though nothing was fitted to them. In earlier blind tests against measurement, all three passed our mark on hydrogen and missed it on single donors, and r²SCAN passed it on 3d metals and missed it on single acceptors. A level in the gap is never negative, so the tally of signs says nothing here."], "members": [{"member": "GeSi3 (P-4m2)", "note": "A spread carrier makes it less sure in HSE06 and DD-RSH-CAM. It isn't settled in r²SCAN.", "HSE06": 0.39, "DD-RSH-CAM": 0.6}, {"member": "GeSi (F-43m)", "note": "A spread carrier makes it less sure in HSE06 and DD-RSH-CAM.", "r²SCAN": 0.35, "HSE06": 0.44, "DD-RSH-CAM": 0.49}, {"member": "SiC (F-43m)", "note": "It isn't settled in r²SCAN.", "HSE06": 0.9, "DD-RSH-CAM": 1.08}, {"member": "SiC (P6_3mc)", "note": "It isn't settled in r²SCAN.", "HSE06": 0.7, "DD-RSH-CAM": 0.88}, {"member": "Si2CN4 (Aea2)", "note": "It isn't settled in r²SCAN. In HSE06 and DD-RSH-CAM a state came from a start with a further trapped hole, which r²SCAN wasn't given.", "HSE06": 0.82, "DD-RSH-CAM": 1.84}, {"member": "Si3N4 (P6_3/m)", "note": "It isn't settled in r²SCAN. It has no larger supercell.", "HSE06": 0.52, "DD-RSH-CAM": 1.25}, {"member": "Si3N4 (P31c)", "note": "It isn't settled in r²SCAN. In HSE06 a state came from a start with a further trapped hole, which r²SCAN wasn't given.", "HSE06": 0.71, "DD-RSH-CAM": 1.46}, {"member": "Si2ON2 (Cmc2_1)", "note": "It isn't settled in r²SCAN.", "HSE06": 1.17, "DD-RSH-CAM": 2.29}, {"member": "HfSiO4 (I4_1/amd)", "note": "It is (+1/−2) in HSE06. It is (+1/−1) in DD-RSH-CAM. It isn't settled in r²SCAN.", "HSE06": 1.7, "DD-RSH-CAM": 2.75}], "agreement": {"margin": 0.05, "all methods": {"on_each_member's_sign": {"agree": 9, "disagree": 0}, "on_each_pair's_order": {"agree": 30, "disagree": 4, "too_close_to_tell": 2}}, "DD-RSH-CAM against HSE06": {"on_each_member's_sign": {"agree": 9, "disagree": 0}, "on_each_pair's_order": {"agree": 30, "disagree": 4, "too_close_to_tell": 2}, "mean_difference": 0.588, "mean_absolute_difference_as_percent_of_the_mean_size": 72.0, "mean_absolute_difference_in_changes_between_members_as_percent_of_their_mean_size": 109.6}}}, {"quantity": "formation energy from the elements at 0 K, with the Fermi level in mid-gap, in eV", "methods_and_checks": ["The guest comes from its element at 0 K, and any atom that it replaces returns to its own, so no compound limits their chemical potentials. The Fermi level is in the middle of HSE06's gap, and each method has its own lowest charge there. The elements have r²SCAN's structures and magnetic orders in each method, but for weak moments and moves worth under 0.05 eV, and any change that r²SCAN found in a larger supercell is added in each. Unless it's noted otherwise, the r²SCAN and rev-vdW-DF2 values are VASP's, shifted by our DFT code's difference from it on single points in r²SCAN. The HSE06 value comes from the same code and supercells as its levels, with no dispersion forces. The rev-vdW-DF2 value comes from single points in VASP on r²SCAN's structures and spins, at each charge within 0.5 eV of the lowest in r²SCAN. HSE06's and rev-vdW-DF2's formation energies haven't been checked against measurements."], "members": [{"member": "GeSi3 (P-4m2)", "r²SCAN": 2.26, "HSE06": 2.43, "rev-vdW-DF2": 2.08}, {"member": "GeSi (F-43m)", "note": "The charge in mid-gap is −1 in r²SCAN, −1 in HSE06, −2 in rev-vdW-DF2.", "r²SCAN": 1.8, "HSE06": 1.84, "rev-vdW-DF2": 1.7}, {"member": "SiC (F-43m)", "r²SCAN": 4.61, "HSE06": 4.82}, {"member": "SiC (P6_3mc)", "r²SCAN": 3.66, "HSE06": 3.74, "rev-vdW-DF2": 3.58}, {"member": "Si2CN4 (Aea2)", "note": "In HSE06 and DD-RSH-CAM a state came from a start with a further trapped hole, which r²SCAN wasn't given.", "r²SCAN": 1.95, "HSE06": 2.12, "rev-vdW-DF2": 1.69}, {"member": "Si3N4 (P6_3/m)", "note": "It has no larger supercell.", "r²SCAN": 1.71, "HSE06": 1.75, "rev-vdW-DF2": 1.63}, {"member": "ZrSiO4 (I4_1/amd)", "r²SCAN": 3.76, "HSE06": 3.83, "rev-vdW-DF2": 3.56}, {"member": "Si3N4 (P31c)", "note": "In HSE06 a state came from a start with a further trapped hole, which r²SCAN wasn't given.", "r²SCAN": 1.77, "HSE06": 1.82, "rev-vdW-DF2": 1.7}, {"member": "Si2ON2 (Cmc2_1)", "r²SCAN": 2.51, "HSE06": 2.63, "rev-vdW-DF2": 2.15}, {"member": "HfSiO4 (I4_1/amd)", "note": "The shift of VASP's values is 0.22 eV upwards.", "r²SCAN": 3.26, "HSE06": 3.48, "rev-vdW-DF2": 3.23}], "agreement": {"margin": 0.1, "all methods": {"on_each_member's_sign": {"agree": 10, "disagree": 0}, "on_each_pair's_order": {"agree": 37, "disagree": 0, "too_close_to_tell": 8}}, "HSE06 against r²SCAN": {"on_each_member's_sign": {"agree": 10, "disagree": 0}, "on_each_pair's_order": {"agree": 41, "disagree": 0, "too_close_to_tell": 4}, "mean_difference": 0.117, "mean_absolute_difference_as_percent_of_the_mean_size": 4.3, "mean_absolute_difference_in_changes_between_members_as_percent_of_their_mean_size": 7.0}, "rev-vdW-DF2 against r²SCAN": {"on_each_member's_sign": {"agree": 9, "disagree": 0}, "on_each_pair's_order": {"agree": 28, "disagree": 0, "too_close_to_tell": 8}, "mean_difference": -0.151, "mean_absolute_difference_as_percent_of_the_mean_size": 6.0, "mean_absolute_difference_in_changes_between_members_as_percent_of_their_mean_size": 12.9}}}]}